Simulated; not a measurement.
{"formula": "Sr2YNpS6", "space_group": "P2_1/c", "property": "magnetic ordering temperature, exchange couplings and magnons", "method": {"name": "r²SCAN+rVV10 fit to collinear orders' energies, with a classical Monte Carlo", "program": "The DFT code and UppASD 6.0.2", "known_error": "Our tests had too few crystals with such spins to give its error."}, "notes": ["The couplings are from the energies of collinear orders, with the relaxed crystal held. 13 runs were made, in cells of up to 40 atoms. The k-meshes have 18 to 36 points.", "The Curie–Weiss temperature is much rougher than an ordering temperature, and can have the wrong sign where couplings compete.", "With the same couplings, quantum spins S would have mean-field and Curie–Weiss temperatures (S + 1)/S times as large as these classical ones.", "The remaining notes are on the crystal's structure and ground state.", "A partly filled 5f shell has several states in r²SCAN, and a calculation can end in one that is up to 0.1 eV per atom above the lowest, with another gap and another ranking of the magnetic orders.", "The ground state's moments on neptunium are the spins alone, without the orbital moments that spin–orbit coupling brings. The real moments on neptunium, and their order, may be quite different, or they may vanish.", "r²SCAN puts the filled 5f levels of neptunium too high and the empty ones too low, so the real gap may be much wider than r²SCAN's.", "r²SCAN+rVV10 can choose the wrong magnetic order, or give one to a crystal that really has none."], "caution": "Some of these results are doubtful; see the notes after them.", "structure": {"cell": {"a": 6.897, "b": 7.381, "c": 12.183, "beta": 124.72}, "sites": [["Sr", "4e", 0.2238, 0.0816, 0.7511], ["Y", "2a", 0, 0, 0], ["Np", "2d", 0.5, 0, 0.5], ["S", "4e", 0.1353, 0.188, 0.4415], ["S", "4e", 0.2565, 0.6992, 0.4405], ["S", "4e", 0.3722, 0.0359, 0.2557]], "relaxed_in": "r²SCAN+rVV10", "starting_structure": "a calculated one from the Alexandria database"}, "values": {"neel_temperature_K": null}, "ground_state": {"method": "r²SCAN+rVV10", "program": "dft", "energy_above_hull_meV_per_atom": 80, "magnetic_order": "antiferromagnetic"}, "notes_on_the_results": {"notes": ["The fit is too poor for any of the figures below to be given as a value. Such a misfit comes from couplings of more than two spins, from orbitals that are filled differently in different orders, or from longer couplings than could be fitted.", "They are fitted to E = −Σ J e·e over pairs of unit vectors, so a positive J favours parallel spins. There are 4 couplings, out to 7.4 Å, which take in those of longer bonds. Of the couplings, 2 are too small to tell from none, and taken as none. The fit misses the energies by 0.90 meV per spin, where those energies span 4.5 meV per spin. The spins are Np 2.0 μB, by the orders' net moments. Spin–orbit coupling is left out, and the functional describes the f moments of Np badly, so what follows may be far from the truth.", "The chief couplings in meV, each with the first atom's number of such neighbours and how their spins lie: Np–Np +0.70 (4 at 7.10 Å, parallel), −0.42 (4 at 7.12 Å, opposed).", "All of one atom's couplings add up to: Np +4.51 meV. In such a sum each counts as positive where it favours this order. In the model, parallel spins lie 1.7 meV per spin above this order, with the structure held.", "In the model this order is stable against every small turn, so no spiral, canting or other order lies lower.", "In a classical Monte Carlo (UppASD) it orders at 13 K, against 17 K in mean field. The Curie–Weiss temperature is +4.3 K for these classical spins.", "Magnons, by UppASD's linear spin-wave theory without anisotropy: their band is 7.3 meV wide, and long waves travel at 2.2 km/s in the fastest direction and 1.4 in the slowest."]}, "run_times": {"this_property": ["r²SCAN+rVV10 single point, 13 runs (spin-polarised): from 96 s (20 atoms, 36 k-points) to 9.4 min (40 atoms, 24 k-points) on 16 vCPUs, summing to 45 min.", "UppASD, classical Heisenberg Monte Carlo temperature scan with the model's ground state and spin waves (4 spins and 16 couplings per cell, supercells of some thousands of spins): 20 s on 16 vCPUs (AMD EPYC).", "Together these used 12 vCPU-hours."]}}